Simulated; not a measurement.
{"property": "hyperfine couplings of a paramagnetic defect, as ESR and ENDOR would see them", "host": "diamond", "formula": "C", "defect": "S on a site of C", "symbol": "S_C", "charge": 1, "spin_S": "1/2", "method": "Every coupling is calculated by DFT, and not measured, in the plane-wave PAW program VASP 6.6.1 (a patched build), with the tensors as in Szász, Hornos, Marsman and Gali (Phys. Rev. B 88, 075202). Each is under its method's name: the screened hybrid HSE06; DD-PBE0, an unscreened hybrid with a share of 1/ε∞ = 0.173 of exact exchange (with ε∞ from r²SCAN in our DFT code); the meta-GGA r²SCAN; or the GGA PBEsol. With less exact exchange a trapped carrier tends to spread further. The cell has 216 sites, on r²SCAN's lattice from our DFT code, with the Γ point alone, a cutoff of 400 eV and the PAW files C and S_GW. The starting structure and the spin came from an earlier search over sites, shapes and spins, in r²SCAN and HSE06 in our DFT code. HSE06 relaxed it at that spin, aiming at forces under 0.05 eV/Å. Each method was then made self-consistent at that one structure and spin, from HSE06's orbitals. The contact term includes VASP's perturbative term for the core's polarisation at C, which VASP finds with a GGA's potential in every method. It leaves out the frozen core's polarisation at S. The calculation is scalar-relativistic, with no spin–orbit coupling, and so has no g shift and no orbital term. It has no vibrations either. Nuclear spins, moments and abundances are from EasySpin's table, after Stone (IAEA INDC(NDS)-0658 and 0650).", "lab_check": "For nuclei other than transition-metal guests' own, the method passed its check against 73 measured couplings of 45 centres: HSE06's median error in a coupling's size was 7%, with 65 within 30%. DD-PBE0's was 7%, r²SCAN's 10% and PBEsol's 19%. HSE06's median error in 16 measured quadrupole couplings' sizes was 8%, and 58 of 71 centres had the point group of their source's model. Signs weren't checked, and many of the measured values were read from abstracts or from others' tables. Another 8 measured centres have no finished calculation.", "known_error": "In tests in HSE06 on a few centres, the largest coupling of the atom with the most spin changed by up to 7% in a cell twice as large (5 centres, in SiC, AlN, Si₃N₄ and HfO₂), by up to 3% with a higher cutoff and finer grids (9 centres), and by under 1% when relaxed further (10). In the first two of those tests, weaker couplings changed by up to 11% and 6%. All of those were at the Γ point. For five more centres in smaller cells of InGaZnO₄, In₂O₃ and ZnO, three of them at a mean-value point, the higher cutoff and finer grids changed none by over 4%. In narrower gaps the spin reaches further, and the errors are larger: for Se⁺ in Si, in PBEsol, 512 sites on a mesh changed the nearest Si's coupling by about 20%, and a weaker one by over a factor of two. Each PAW file was tested on a few small radicals or free ions, against all-electron X2C in PySCF in the same functional, with the coupling's operator by our own code. Each isotope below has VASP's error in a for the worst test with s-like spin, and for the worst with pure p or d spin, whose a comes from polarisation alone, where there was such a test. Those errors are percentages of the all-electron HSE06 value, and a positive one lies on the side away from zero. With p or d spin, much of r²SCAN's and PBEsol's difference from HSE06 in a is this error in the core's treatment, so b and the atoms' spins compare the functionals more fairly. The field gradients weren't tested in that way. Quadrupole couplings of B, Zn, Ga, Ge and In may be somewhat off. Searching 61 defects again, with three times the random moves, found a lower state at 7 of their 183 stable charges (4%).", "definitions": "Couplings are for H = S·A·I, with the state's whole spin S, and include the sign of the isotope's magnetic moment. The isotropic part a is the contact term. The axial part b is half of the dipolar principal value of largest size, so an axial tensor has a + 2b along its axis and a − b across it. At g = 2, 28.0 MHz splits a line by 1 mT. Vzz is the electric field gradient's principal value of largest size, and η is |Vxx − Vyy|/|Vzz|. In the methods other than HSE06, b and Vzz are from the principal values whose axes lie nearest to HSE06's. An atom's spin is the net spin, in electrons, of all the space that is nearer to it than to any other atom, so a vacancy's is shared among its neighbours. The parts by angular momentum are those within its PAW sphere, which misses much of a diffuse orbital and can take in some of a neighbour's. Places are in Å from the defect's middle. They and the axes are in the Cartesian frame of the primitive cell below. A small v is a vacancy.", "structure_in_HSE06": {"in_words": "One S lies on a 4-fold site of C, with 4 C at 1.69 to 1.82 Å.", "atoms_as_element_x_y_z_spin": ["S 0.00 0.00 0.00 0.37", "C 0.90 -0.90 -1.10 0.05", "C -1.10 -0.90 0.90 0.05", "C 0.90 1.10 0.90 0.05", "C -1.05 1.05 -1.05 0.14"]}, "spin_on_all_atoms_by_element": {"HSE06": {"C": 0.63, "S": 0.37}, "DD-PBE0": {"C": 0.64, "S": 0.36}, "r²SCAN": {"C": 0.64, "S": 0.36}, "PBEsol": {"C": 0.67, "S": 0.34}}, "isotopes": {"³³S": {"I": "3/2", "γ/2π_MHz/T": 3.272, "Q_barn": -0.0678, "natural_abundance_percent": 0.76, "tests_on_radicals": {"with s-like spin": {"all_electron_a_in_HSE06_MHz": 230, "VASP's_error_percent": {"HSE06": 1, "r²SCAN": -3, "PBEsol": 3}}, "with pure p spin": {"all_electron_a_in_HSE06_MHz": 34.3, "VASP's_error_percent": {"HSE06": -1, "r²SCAN": -18, "PBEsol": 18}}, "VASP's_error_in_b_in_HSE06_percent": 0}}, "¹³C": {"I": "1/2", "γ/2π_MHz/T": 10.708, "natural_abundance_percent": 1.07, "tests_on_radicals": {"with s-like spin": {"all_electron_a_in_HSE06_MHz": 288, "VASP's_error_percent": {"HSE06": 1, "r²SCAN": 9, "PBEsol": 5}}, "with pure p spin": {"all_electron_a_in_HSE06_MHz": 83.2, "VASP's_error_percent": {"HSE06": 5, "r²SCAN": 40, "PBEsol": 19}}, "VASP's_error_in_b_in_HSE06_percent": 3}}}, "about_the_shells": "No symmetry was imposed on the runs. The approximate point group has those of the crystal's operations that keep the nearby atoms within 0.07 Å (0.2 Å in a flexible network, if its bonds match), and the main spins and their couplings within 15%, in HSE06 or on a mesh if one was run. Spins and tensors are averaged over it, since the supercell and its k-point often have less symmetry than the defect. Where they split like nuclei by more than that, the group found is too low. A shell is the nuclei of one element that lie about as far from the defect's middle and whose principal values match within about 5% of the largest, by symmetry or by chance. Its values are their mean, and its place, neighbours and axis are those of one of them. Only the defect's own atoms, those with the most spin and the most strongly coupled are given, and none that lies nearly as close to the defect's image in the next cell. The values are for one frozen structure, whose spin can be gathered on fewer atoms than ESR finds. A real centre that hops or tunnels between like distortions shows their average, and one on another of the host's sites may differ.", "approximate_point_group": "C3v", "shells": [{"nucleus": "³³S", "count": 1, "role": "the defect's own and the one with the most spin in HSE06", "place_Å": "0.00 0.00 0.00", "neighbours": "4 C at 1.69 to 1.82 Å", "spin_on_each_atom": {"HSE06": 0.371, "DD-PBE0": 0.365, "r²SCAN": 0.363, "PBEsol": 0.335}, "spin_in_its_sphere_in_HSE06": {"s": 0.015, "p": 0.164, "d": 0.126}, "isotropic_a_MHz": {"HSE06": 62.8, "DD-PBE0": 59.6, "r²SCAN": 68.0, "PBEsol": 57.2}, "axial_b_MHz": {"HSE06": 34.1, "DD-PBE0": 33.5, "r²SCAN": 34.0, "PBEsol": 30.6}, "principal_values_in_HSE06_MHz": [131, 28.8, 28.8], "axis_of_b_in_HSE06": "0.58 -0.58 0.58", "quadrupole_coupling_eQVzz/h_MHz": {"HSE06": 18.5, "DD-PBE0": 18.3, "r²SCAN": 17.7, "PBEsol": 17.0}, "η_in_HSE06": 0.0}, {"nucleus": "¹³C", "count": 1, "place_Å": "-1.05 1.05 -1.05", "from_the_nearest_atom_with_the_most_spin_Å": 1.82, "neighbours": "3 C at 1.52 to 1.53 Å and 1 S at 1.82 Å", "spin_on_each_atom": {"HSE06": 0.145, "DD-PBE0": 0.141, "r²SCAN": 0.142, "PBEsol": 0.127}, "spin_in_its_sphere_in_HSE06": {"s": 0.026, "p": 0.091}, "isotropic_a_MHz": {"HSE06": 187, "DD-PBE0": 183, "r²SCAN": 195, "PBEsol": 173}, "core's_part_of_a_in_HSE06_MHz": -16.5, "axial_b_MHz": {"HSE06": 16.6, "DD-PBE0": 16.3, "r²SCAN": 16.4, "PBEsol": 14.4}, "principal_values_in_HSE06_MHz": [220, 170, 170], "axis_of_b_in_HSE06": "0.58 -0.58 0.58"}, {"nucleus": "¹³C", "count": 3, "place_Å": "0.90 -0.90 -1.10", "from_the_nearest_atom_with_the_most_spin_Å": 1.69, "neighbours": "3 C at 1.52 to 1.54 Å and 1 S at 1.69 Å", "spin_on_each_atom": {"HSE06": 0.053, "DD-PBE0": 0.053, "r²SCAN": 0.051, "PBEsol": 0.051}, "spin_in_its_sphere_in_HSE06": {"s": 0.007, "p": 0.019}, "isotropic_a_MHz": {"HSE06": 54.7, "DD-PBE0": 54.0, "r²SCAN": 56.9, "PBEsol": 51.4}, "core's_part_of_a_in_HSE06_MHz": -3.33, "axial_b_MHz": {"HSE06": 5.24, "DD-PBE0": 5.18, "r²SCAN": 4.96, "PBEsol": 4.81}, "principal_values_in_HSE06_MHz": [65.2, 50.4, 48.5], "axis_of_b_in_HSE06": "-0.43 0.43 0.80"}, {"nucleus": "¹³C", "count": 3, "place_Å": "1.73 -1.73 -0.10", "from_the_nearest_atom_with_the_most_spin_Å": 2.45, "neighbours": "4 C at 1.53 to 1.56 Å", "spin_on_each_atom": {"HSE06": 0.027, "DD-PBE0": 0.027, "r²SCAN": 0.025, "PBEsol": 0.027}, "spin_in_its_sphere_in_HSE06": {"s": 0.005, "p": 0.002}, "isotropic_a_MHz": {"HSE06": 39.3, "DD-PBE0": 39.6, "r²SCAN": 41.4, "PBEsol": 40.5}, "core's_part_of_a_in_HSE06_MHz": 0.77, "axial_b_MHz": {"HSE06": 1.16, "DD-PBE0": 1.13, "r²SCAN": 1.04, "PBEsol": 0.99}, "principal_values_in_HSE06_MHz": [41.6, 38.3, 38.0], "axis_of_b_in_HSE06": "-0.67 0.67 -0.33"}, {"nucleus": "¹³C", "count": 3, "place_Å": "-0.98 -2.60 -0.98", "from_the_nearest_atom_with_the_most_spin_Å": 2.94, "neighbours": "4 C at 1.54 to 1.56 Å", "spin_on_each_atom": {"HSE06": 0.007, "DD-PBE0": 0.007, "r²SCAN": 0.008, "PBEsol": 0.009}, "spin_in_its_sphere_in_HSE06": {"s": 0.004, "p": 0.003}, "isotropic_a_MHz": {"HSE06": 27.6, "DD-PBE0": 28.6, "r²SCAN": 29.8, "PBEsol": 33.8}, "core's_part_of_a_in_HSE06_MHz": 0.24, "axial_b_MHz": {"HSE06": 0.88, "DD-PBE0": 0.89, "r²SCAN": 0.94, "PBEsol": 0.9}, "principal_values_in_HSE06_MHz": [29.4, 26.9, 26.6], "axis_of_b_in_HSE06": "0.33 0.89 0.33"}, {"nucleus": "¹³C", "count": 3, "place_Å": "2.61 -2.61 -0.98", "from_the_nearest_atom_with_the_most_spin_Å": 3.82, "neighbours": "4 C at 1.53 to 1.54 Å", "spin_on_each_atom": {"HSE06": 0.011, "DD-PBE0": 0.011, "r²SCAN": 0.012, "PBEsol": 0.011}, "spin_in_its_sphere_in_HSE06": {"s": 0.002, "p": 0.006}, "isotropic_a_MHz": {"HSE06": 16.0, "DD-PBE0": 16.2, "r²SCAN": 17.9, "PBEsol": 17.5}, "core's_part_of_a_in_HSE06_MHz": -0.97, "axial_b_MHz": {"HSE06": 1.27, "DD-PBE0": 1.27, "r²SCAN": 1.37, "PBEsol": 1.23}, "principal_values_in_HSE06_MHz": [18.5, 14.8, 14.7], "axis_of_b_in_HSE06": "0.60 -0.60 -0.52"}, {"nucleus": "¹³C", "count": 3, "place_Å": "2.59 -0.80 0.80", "from_the_nearest_atom_with_the_most_spin_Å": 2.83, "neighbours": "4 C at 1.54 to 1.56 Å", "spin_on_each_atom": {"HSE06": 0.006, "DD-PBE0": 0.006, "r²SCAN": 0.005, "PBEsol": 0.006}, "spin_in_its_sphere_in_HSE06": {"s": 0.001}, "isotropic_a_MHz": {"HSE06": 12.1, "DD-PBE0": 12.6, "r²SCAN": 12.8, "PBEsol": 14.5}, "core's_part_of_a_in_HSE06_MHz": 0.32, "axial_b_MHz": {"HSE06": 0.92, "DD-PBE0": 0.89, "r²SCAN": 0.89, "PBEsol": 0.79}, "principal_values_in_HSE06_MHz": [13.9, 11.4, 11.0], "axis_of_b_in_HSE06": "0.95 -0.21 0.21"}, {"nucleus": "¹³C", "count": 6, "place_Å": "0.81 -2.61 -2.78", "from_the_nearest_atom_with_the_most_spin_Å": 3.9, "neighbours": "4 C at 1.53 to 1.55 Å", "spin_on_each_atom": {"HSE06": 0.005, "DD-PBE0": 0.005, "r²SCAN": 0.005, "PBEsol": 0.005}, "spin_in_its_sphere_in_HSE06": {"s": 0.001, "p": 0.002}, "isotropic_a_MHz": {"HSE06": 7.24, "DD-PBE0": 7.29, "r²SCAN": 7.83, "PBEsol": 7.71}, "core's_part_of_a_in_HSE06_MHz": -0.18, "axial_b_MHz": {"HSE06": 0.54, "DD-PBE0": 0.53, "r²SCAN": 0.55, "PBEsol": 0.51}, "principal_values_in_HSE06_MHz": [8.32, 6.73, 6.67], "axis_of_b_in_HSE06": "-0.54 0.45 0.71"}], "agreement_between_methods": {"about": "Each is against HSE06. The overlap is 1 − Σ|s − s′|/Σ(|s| + |s′|) over all atoms, and is 1 where their spins are the same. The counts and the mean are over the shells above that have a principal value of 5 MHz or more in HSE06, and the mean is of the changes' sizes, in the principal value whose axis lies nearest to that of HSE06's largest.", "DD-PBE0": {"overlap_of_the_atoms'_spins": 0.99, "shells_with_the_same_sign_of_a": "8 of 8", "same_strongest_shell": true, "mean_change_in_the_largest_principal_value_percent": 2}, "r²SCAN": {"overlap_of_the_atoms'_spins": 0.97, "shells_with_the_same_sign_of_a": "8 of 8", "same_strongest_shell": true, "mean_change_in_the_largest_principal_value_percent": 6}, "PBEsol": {"overlap_of_the_atoms'_spins": 0.94, "shells_with_the_same_sign_of_a": "8 of 8", "same_strongest_shell": true, "mean_change_in_the_largest_principal_value_percent": 9}}, "host_crystal": {"space_group": "Fd-3m", "primitive_cell_Å": ["0.0000 1.7799 -1.7799", "-1.7799 -1.7799 0.0000", "0.0000 1.7799 1.7799"], "supercell_matrix": [[-3, 0, 3], [-3, 0, -3], [-3, -6, -3]], "nearest_image_Å": 10.7}, "run_times": ["a rough start in PBEsol or PBEsol+U, an HSE06 relaxation, and the couplings in HSE06 and then in the three other methods, in VASP (216 atoms): 1,444 s on 16 vCPUs (Intel Xeon)."]}